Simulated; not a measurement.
{"formula": "CuAg5", "space_group": "Cm", "property": "Bader charges", "method": {"name": "r²SCAN, with Bader's analysis of the density", "program": "our DFT code", "known_error": "In our tests on over 100 crystals, our DFT code's and VASP's mean charges of an element differed by 0.01 e in the median, and by about 0.3 e at most, in perchlorates, where our DFT code's match a calculation with all the electrons."}, "notes": ["A Bader charge is not an oxidation state: in a salt it's usually smaller, and in an alloy it also counts how the atoms share the space.", "Our own script averages the atoms' charges, and gives any maximum of the density on a bond between two like atoms of a non-metal or metalloid to those atoms.", "Electrons between the atoms, as in an electride, count as an atom's unless the density has a maximum there."], "values": {"mean_charges_e": {"Cu": 0.11, "Ag": -0.02}, "mean_basin_volumes_Å3": {"Cu": 13.4, "Ag": 17.0}}, "structure": {"cell": {"a": 10.554, "b": 2.875, "c": 6.765, "beta": 106.24}, "sites": [["Cu", "2a", 0, 0, 0], ["Ag", "2a", 0.0496, 0, 0.6024], ["Ag", "2a", 0.3379, 0, 0.6833], ["Ag", "2a", 0.3903, 0, 0.2555], ["Ag", "2a", 0.6677, 0, 0.3289], ["Ag", "2a", 0.7087, 0, 0.9384]], "relaxed_in": "r²SCAN", "starting_structure": "a calculated one from the Alexandria database"}, "ground_state": {"method": "r²SCAN", "program": "our DFT code", "energy_above_hull_meV_per_atom": 66, "magnetic_order": "none"}, "notes_on_the_results": {"notes": ["The remaining notes are on the crystal's structure and ground state.", "Another structure of this formula, one from OQMD in space group P4/mmm, lies 22 meV per atom below the crystal."]}, "run_times": {"this_property": ["Our DFT code, r²SCAN single point with Bader charges (6 atoms, 972 k-points): 67 s on 4 vCPUs (Intel Xeon)."]}}